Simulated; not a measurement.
{"formula": "LiPa5Se8", "space_group": "I-4", "property": "magnetic ground state among collinear orders", "method": {"name": "r²SCAN", "program": "dft", "known_error": "On compounds of Ce, Yb and the actinides in our tests, it told rightly whether a magnet has a net moment or is an antiferromagnet in 29 of 41, and gave moments to 30 of 43 that have no magnetic order. Its competing phases and elements may have used any of our builds. Put on one zero, their energies agreed within 0.13 meV per atom in nine of ten, but about one magnetic run in fifty ended in another state."}, "notes": ["The moments are spins alone, and a site's is that within a sphere whose radius is about 0.4 of its atom's shortest bond.", "A label such as Pa1 counts that element's sites, in the structure's order.", "The values with spin–orbit coupling rest on a further run, with no atom moved and the spins started along c. All the others leave it out.", "The polarisation is averaged over about 0.1 eV.", "Few compounds of Pa have been made, so a missing competing phase is likelier than usual.", "A partly filled 5f shell has several states in r²SCAN, and a calculation can end in one that is up to 0.1 eV per atom above the lowest, with another gap and another ranking of the magnetic orders.", "The moments on protactinium are the spins alone, without the orbital moment, which opposes the spin and is usually as large or larger. The real moments on protactinium, and their order, may be quite different, or they may vanish.", "The fillings of the 5f orbitals in these states weren't compared, so some of the difference between them may not be a coupling of the spins.", "r²SCAN can give a metal moments that are too large, or that the real one lacks, and can choose the wrong order."], "caution": "Some of these results are doubtful; see the notes after them.", "structure": {"cell": {"a": 8.611, "c": 8.981}, "sites": [["Li", "2a", 0, 0, 0], ["Pa", "2c", 0, 0.5, 0.25], ["Pa", "8g", 0.1157, 0.2586, 0.6333], ["Se", "8g", 0.0745, 0.3115, 0.9602], ["Se", "8g", 0.0752, 0.18, 0.3137]], "relaxed_in": "r²SCAN", "starting_structure": "a calculated one from the Alexandria database"}, "values": {"magnetic_order": "ferromagnetic", "kind_of_order_is_decided_in_this_method": true, "net_moment_μB_per_formula_unit": 9.91, "magnetisation_T": 0.35, "site_moments_μB": {"Pa1": 1.37, "Pa2": 1.43}, "spin_polarisation_at_fermi_level_percent": 78, "with_spin_orbit": {"sizes_of_spin_moments_μB": {"Pa": {"from": 1.12, "to": 1.26}}, "net_spin_moment_μB_per_formula_unit": 8.83}, "without_it_on_the_same_k_points": {"sizes_of_spin_moments_μB": {"Pa": 1.42}, "net_spin_moment_μB_per_formula_unit": 9.93}, "list_of_orders": [{"order": "parallel spins", "energy_meV_per_magnetic_atom": 0}, {"order": "spins opposed in none of the Pa2–Pa2 pairs at 3.88 Å, all of the Pa1–Pa2 pairs at 4.12 Å, all at 4.14 Å, all at 5.84 Å, all at 6.00 Å and none of the Pa2–Pa2 pairs at 6.02 Å", "energy_meV_per_magnetic_atom": 42}, {"order": "spins opposed in none of the Pa2–Pa2 pairs at 3.88 Å, all of the Pa1–Pa2 pairs at 4.12 Å, none at 4.14 Å, all at 5.84 Å, none at 6.00 Å and half of the Pa2–Pa2 pairs at 6.02 Å", "energy_meV_per_magnetic_atom": 50}]}, "ground_state": {"method": "r²SCAN", "program": "dft", "energy_above_hull_meV_per_atom": 64}, "notes_on_the_results": {"notes": ["By their coarse meshes of k-points, the list's energies can be several meV off.", "The pairs that Se bridges at over 140° are Pa–Se–Pa at 5.84 to 6.02 Å (157 to 167°).", "This is the lowest state found from 11 collinear starts. The list's distances and energies, per Pa, are from rougher runs with fewer k-points, on the structure relaxed from parallel spins. With the two compared states relaxed and with the full k-points, the best other state lies 39 meV per Pa higher. The list leaves out further states, from +53 up.", "It isn't a half-metal: the minority spin has a gap of 2.11 eV, but the Fermi level lies 0.12 eV above it. r²SCAN puts the filled 5f levels of protactinium too high and the empty ones too low, which can close a gap, and then makes its magnetic order and spin polarisation unreliable.", "Spin–orbit coupling takes the ground state's density of states at the Fermi level from 0.50 to 0.95 per eV per atom. So large a change may come from a sharp peak, and is then unreliable."]}}